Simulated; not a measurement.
{"formula": "KLi2CeSb2", "space_group": "P-3m1", "property": "orbital make-up of the electronic states", "method": {"name": "r²SCAN+rVV10, with Löwdin's projections of the states", "program": "our DFT code", "known_error": "In our tests on 61 crystals, our DFT code and VASP agreed within 0.05 eV on a centre and 1 point on a share nine times in ten, but another choice of orbitals often changes a share by 10 to 60% of itself, and typically moves a centre by 0.1 eV, or by 0.3 for an early metal's d and 0.7 for a metal's p."}, "notes": ["Our DFT code projects the states on free atoms' orbitals, made orthogonal by Löwdin's method, and our own script averages over energy, so counts and shares are approximate.", "A shell's centre is the mean energy of the middle 80% of its filled states, over all its element's atoms, and its marks are the means around their 10% and 90% points. Its count includes its share of the bonds, so a formally empty shell has one too.", "Energies are from the valence-band top, and states are counted down to −12 eV, or −17 for K 3p, Ce 5d, Sb 5s and Sb 5p. A shell may have gaps between its marks, so its centre is a mean and needn't be a level. Weight in a distant band can pull a mark far out, and the centre too.", "The shares of the highest filled and the lowest empty state are means over any states that are degenerate with them. Those within 0.3 eV can differ, since a flatter band nearby can outweigh that state.", "The rest of the states lies in shells that aren't named, such as most elements' outer s, or in no orbital, as between the atoms. Most metals' empty p shells aren't projected on, so their neighbours' counts and shares take in part of that weight.", "The d shell of Ce is wide enough to take in part of the neighbours' states, so its weight in the filled states can be too high.", "These states are calculated without spin–orbit coupling, which would split Ce 4f and Sb 5p.", "The remaining notes are on the crystal's structure and ground state.", "r²SCAN leaves the 4f electron of trivalent Ce at the Fermi level, which can make an insulator a metal. A partly filled 4f shell has several states in r²SCAN, and a calculation can end in one that is up to 0.1 eV per atom above the lowest.", "In our tests on intermetallic compounds and pnictides of trivalent Ce, HSE06 narrowed the gap in over a third, and widened it in most others. So the gap in r²SCAN+rVV10 can be too wide as well as too narrow.", "r²SCAN+rVV10 can choose the wrong magnetic order, or give one to a crystal that really has none."], "structure": {"cell": {"a": 4.736, "c": 8.761}, "sites": [["K", "1a", 0, 0, 0], ["Li", "2d", "1/3", "2/3", 0.2589], ["Ce", "1b", 0, 0, 0.5], ["Sb", "2d", "1/3", "2/3", 0.711]], "relaxed_in": "r²SCAN+rVV10", "starting_structure": "a calculated one, made by putting other elements into a structure from the Materials Project or the Crystallography Open Database and relaxing it with the learned potential PET-OMat"}, "values": {"filled_shells": {"K 3p": {"electrons_per_atom": 6.0, "centre_eV": -14.7, "lower_mark_eV": -14.7, "upper_mark_eV": -14.7}, "Ce 5d": {"electrons_per_atom": 1.9, "centre_eV": null, "lower_mark_eV": null, "upper_mark_eV": -1.1}, "Ce 4f": {"electrons_per_atom": 1.2, "centre_eV": -0.1, "lower_mark_eV": -1.0, "upper_mark_eV": 0.0}, "Sb 5s": {"electrons_per_atom": 1.6, "centre_eV": -8.52, "lower_mark_eV": -8.8, "upper_mark_eV": -8.1}, "Sb 5p": {"electrons_per_atom": 4.3, "centre_eV": -1.64, "lower_mark_eV": -2.6, "upper_mark_eV": -0.8}}, "shares_within_0.3_eV_of_the_valence_band_top_percent": {"Ce 4f": 99, "Sb 5p": 1}, "shares_within_0.3_eV_of_the_conduction_band_bottom_percent": {"Ce 4f": 75, "Ce 5d": 16, "Sb 5p": 3, "the rest": 5}, "shares_of_the_highest_filled_state_percent": {"Ce 4f": 100}, "shares_of_the_lowest_empty_state_percent": {"Ce 5d": 72, "Sb 5p": 10, "the rest": 17}}, "ground_state": {"method": "r²SCAN+rVV10", "program": "our DFT code", "energy_above_hull_meV_per_atom": 0, "magnetic_order": "antiferromagnetic"}, "notes_on_the_results": {"notes": ["Part of Ce 5d lies far down, among the s bands, which pull its lower mark down to −7.1 eV, and can pull its centre too, which comes out at −2.20 eV, so neither is given as a value.", "The highest energy at which K 3p holds most of the states is −14.66 eV, and the next band begins 5.45 eV above that."]}, "run_times": {"this_property": ["Our DFT code, r²SCAN+rVV10 single point with density of states (12 atoms, 96 k-points, 588-point k-mesh for the density of states, spin-polarised): 51 s on 16 vCPUs (AMD EPYC)."]}}